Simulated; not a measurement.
{"formula": "CuNiRhO4", "space_group": "Imma", "property": "magnetic ground state among collinear orders", "method": {"name": "r²SCAN+U (U = 3 eV on Cu and 2.4 eV on Ni)", "program": "dft", "known_error": "On oxides and halides with a U in our tests, it told rightly whether a magnet has a net moment or is an antiferromagnet in 158 of 184, missed measured ordered moments by 0.3 μB on average, and gave an order to 10 of 11 that really have none. Its competing phases and elements may have used any of our builds. Put on one zero, their energies agreed within 0.13 meV per atom in nine of ten, but about one magnetic run in fifty ended in another state."}, "notes": ["The moments are spins alone, and a site's is that within a sphere whose radius is about 0.4 of its atom's shortest bond. That holds only a third to three quarters of a 4d or 5d ion's spin.", "A label such as O1 counts that element's sites, in the structure's order.", "The polarisation is averaged over about 0.1 eV, and is negative since it favours the spin of the negative moments."], "caution": "Some of these results are doubtful; see the notes after them.", "values": {"magnetic_order": "ferrimagnetic", "kind_of_order_is_decided_in_this_method": true, "net_moment_μB_per_formula_unit": 0.0, "site_moments_μB": {"Cu": 0.57, "Ni": -1.53, "Rh": 0.45, "O1": 0.14, "O2": 0.07}, "spin_polarisation_at_fermi_level_percent": -100, "whole_band_gap_of_the_insulating_spin_eV": 1.91, "list_of_orders": [{"order": "the ground state's order (spins opposed in none of the Ni–Ni pairs at 2.92 Å, all of the Cu–Ni pairs at 3.43 Å, none of the Cu–Cu pairs at 3.47 Å and all of the Cu–Ni pairs at 3.66 Å)", "energy_meV_per_magnetic_atom": 0}, {"order": "parallel spins on Cu and Ni with the smaller Cu and Rh opposed", "energy_meV_per_magnetic_atom": 46}, {"order": "spins opposed in none of the Ni–Ni pairs at 2.92 Å, all of the Cu–Ni pairs at 3.43 Å, none of the Cu–Cu pairs at 3.47 Å and none of the Cu–Ni pairs at 3.66 Å (no moment on Rh)", "energy_meV_per_magnetic_atom": 47}, {"order": "spins opposed in all of the Ni–Ni pairs at 2.92 Å, half of the Cu–Ni pairs at 3.43 Å, all of the Cu–Cu pairs at 3.47 Å and half of the Cu–Ni pairs at 3.66 Å (no moment on Rh)", "energy_meV_per_magnetic_atom": 63}]}, "structure": {"cell": {"a": 5.846, "b": 5.906, "c": 8.58}, "sites": [["Cu", "4e", 0, 0.25, 0.6405], ["Ni", "4c", 0.25, 0.25, 0.25], ["Rh", "4a", 0, 0, 0], ["O", "8h", 0, 0.0161, 0.2312], ["O", "8i", 0.2308, 0.25, 0.0092]], "relaxed_in": "r²SCAN+U (U = 3 eV on Cu and 2.4 eV on Ni)", "starting_structure": "a calculated one from the Alexandria database"}, "ground_state": {"method": "r²SCAN+U", "program": "dft", "energy_above_hull_meV_per_atom": 73}, "notes_on_the_results": {"notes": ["By their coarse meshes of k-points, the list's energies can be several meV off.", "Spins are parallel out to 2.92 Å, and opposed in all of the Cu–Ni pairs at 3.43 Å and in none of the Cu–Cu pairs at 3.47 Å.", "This is the lowest state found from 20 collinear starts. The list's distances and energies, per Cu or Ni atom, are from rougher runs with fewer k-points, on the structure relaxed from parallel spins. Some spins of a parallel start turned over by themselves, so there is no relaxed parallel state to compare with. The list leaves out further states, from +65 up.", "The electrons with a U may settle in several states, and this is the lowest that a search found in this cell.", "It is a half-metal, with its gap in the spin of the positive moments.", "The crystal comes out as a metal with its U, which suits insulators: a U favours moments, and an order of charges or orbitals that would open a gap can be missed.", "The ground state leaves out spin–orbit coupling, which is strong on Rh, and can change or remove the moments, and with them the order and any gap."]}}